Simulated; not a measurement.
{"formula": "SrTeSe2", "space_group": "Pmn2_1", "property": "large polarons", "method": {"name": "r²SCAN+rVV10, by Fröhlich's model and Feynman's solution of it, from the band masses, the Born charges and the vibrations at Γ, with the response to a field in r²SCAN", "program": "dft", "known_error": "In our tests on six simple semiconductors and halides, the electrons' coupling lay within 20% of the value that follows from measurements in five (listed by Devreese, arXiv:cond-mat/0004497) and was half of it in CuCl (whose measured phonon we took from memory), and holes, edges of d or f bands and compounds of Pb, Bi or Po weren't tested."}, "notes": ["Spin–orbit coupling is left out. Where an edge is made of the levels of Te or Se, other than s levels, it can change that carrier's mass severalfold, and the other values change with the mass.", "Masses are in electron masses, at the polar phonons' energy from each band edge, and α is the Fröhlich coupling. The model leaves out short-range forces, which can trap a carrier whatever its α.", "Here k is in the reciprocal vectors of the cell that is given.", "The remaining notes are on the crystal's structure and ground state.", "Without spin–orbit coupling, a narrow gap in r²SCAN+rVV10 of a compound of Sb, Te, Hg or Tl can be too wide as well as too narrow."], "caution": "Some of these results are doubtful; see the notes after them.", "values": {"electron_frohlich_coupling": 1.03, "electron_polaron_binding_meV": 18, "electron_polaron_mass_m_e": 0.61, "hole_frohlich_coupling": 1.1, "hole_polaron_binding_meV": 19, "hole_polaron_mass_m_e": 0.67, "mean_longitudinal_polar_phonon_meV": 17}, "structure": {"cell": {"a": 7.893, "b": 4.602, "c": 6.924}, "sites": [["Sr", "2a", 0, 0.2269, 0], ["Te", "2a", 0, 0.5835, 0.4159], ["Se", "4b", 0.2365, 0.7428, 0.1664]], "relaxed_in": "r²SCAN+rVV10", "starting_structure": "a calculated one from the Alexandria database"}, "ground_state": {"method": "r²SCAN+rVV10", "program": "dft", "energy_above_hull_meV_per_atom": 71, "magnetic_order": "none"}, "notes_on_the_results": {"notes": ["ε∞ is 9.81 and ε₀ is 18.0, and 1/ε∞ − 1/ε₀, as a mean over directions, is 0.0475. The longitudinal polar modes that screen most lie between 7 and 24 meV. One mean stands for them only roughly.", "Electrons, at Γ: the conductivity mass is 0.49, and α uses ⟨√m⟩² = 0.63. Summed over the polar modes, α is 1.03, and with a mean phonon of 18 meV the length √(ħ/2mω) is 18.5 Å. The polaron is bound by 18.5 meV, and its mass is 0.61. With the band's anisotropy, the coupling adds to the polaron's mass, to first order, as α = 1.29 would in a round band. By direction and band, the masses run from about 0.24 to 1.2 or more, so one mass stands for them only roughly.", "Holes, at a point near k = (0, 0.26, 0.29): the conductivity mass is 0.54, and α uses ⟨√m⟩² = 0.60. Summed over the polar modes, α is 1.10, and with a mean phonon of 17 meV the length √(ħ/2mω) is 19.3 Å. The polaron is bound by 19.2 meV, and its mass is 0.67. With the band's anisotropy, the coupling adds to the polaron's mass, to first order, as α = 1.21 would in a round band. By direction and band, the masses run from about 0.38 to 1.9 or more, so one mass stands for them only roughly. Another valley at a point near k = (0.29, 0.21, 0), 0.09 eV further from the gap, is left out.", "Each band within 0.12 eV of an edge is calculated out to 0.4 Å⁻¹ from it, and interpolated smoothly between the calculated directions. The conductivity mass is from the carriers' mean squared speed in those bands, by Boltzmann's weights. Their kT is set to two fifths of the phonons' energy, so that a parabolic band's current would be carried at that energy.", "For the coupling and the range of masses, a band is taken as a parabola in each direction, which understates α and the polaron's mass where it flattens further out. Where it doesn't reach the phonons' energy, the parabola is fitted where it comes nearest to that, and is rough. In the coupling, a split-off band counts by its Boltzmann factor at 300 K, or is left out if it's over 0.04 eV away and flat in some direction. A polaron's mass is the conductivity mass times the factor that Feynman's whole solution gives for the ellipsoid that best fits its band.", "With so narrow a calculated gap, ε∞ and a light band's mass can be far off, and the polarons' values with them."]}, "run_times": {"this_property": ["r²SCAN+rVV10 finite-difference Γ-point phonons with their ground state (8 atoms, 90 k-points): 92 s on 16 vCPUs (Intel Xeon).", "r²SCAN DFPT permittivity and Born charges with their ground state (8 atoms, 90 k-points, further k-points of its own for the field's response): 40 s on 16 vCPUs (Intel Xeon).", "r²SCAN+rVV10 single point with band energies, 5 runs (8 atoms, 90 k-points): from 8 s (bands at 1 k-point) to 19 s (bands at 56 k-points) on 4 vCPUs (AMD EPYC), summing to 54 s.", "r²SCAN+rVV10 single point with band energies (8 atoms, 90 k-points, bands at 204 k-points): 22 s on 16 vCPUs (Intel Xeon).", "r²SCAN+rVV10 single point with band energies (8 atoms, 90 k-points, bands at 169 k-points): 99 s on 4 vCPUs (Intel Xeon).", "Together these used 51 vCPU-minutes."]}}